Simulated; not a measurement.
{"formula": "InGa3N4", "space_group": "Cm", "property": "point defect", "of": {"defect": "Sn on In's site"}, "method": {"name": "HSE06 supercell at one k-point, with the atoms held where r²SCAN left them after a search in PBEsol, and corrected for its size", "program": "VASP 6.6.1, with our DFT code for the band gap and the permittivities, and pydefect 0.10.1 for the correction", "known_error": "Twenty donors' levels were 0.13 eV from measured ones on average, but the eight deeper than 0.1 eV were 0.3 off and the worst 1.2."}, "notes": ["Charges from +1 to −1 were calculated, in a supercell of 72 atoms whose images lie 9.8 Å apart. There, at one mean-value k-point, away from Γ, VASP relaxed eight defect structures with PBEsol, and then, with r²SCAN, the best at each charge that the defect held. A relaxation stops, often at its first step in the second functional, once it is predicted to gain under 4 meV more in the first or 8 meV in the second, and that gain is counted. One that runs out of steps may have up to 50 meV left. The size correction (after Kumagai and Oba) uses a static permittivity of 10.6 to 11.5 by axis.", "A DX centre isn't ruled out, since the search has missed that deep state of charge −1 in other such donors. Only the nearest neighbours are listed, so longer bonds may be left out.", "A shallow level's depth isn't the hybrid's own, since the model takes its mass and permittivity from the study in r²SCAN.", "The remaining notes are on the crystal's structure and ground state.", "The gap in r²SCAN is typically 20 to 30% too narrow, by our tests."], "caution": "Some of these results are doubtful; see the notes after them.", "structure": {"cell": {"a": 12.063, "b": 3.266, "c": 5.681, "beta": 117.8}, "sites": [["In", "2a", 0, 0, 0], ["Ga", "2a", 0.2459, 0, 0.5812], ["Ga", "2a", 0.4981, 0, 0.5038], ["Ga", "2a", 0.7542, 0, 0.0913], ["N", "2a", 0.1994, 0, 0.1997], ["N", "2a", 0.4265, 0, 0.7427], ["N", "2a", 0.6864, 0, 0.6925], ["N", "2a", 0.9374, 0, 0.2919]], "relaxed_in": "r²SCAN", "starting_structure": "an ordered model of a disordered alloy, made by putting other elements into a structure from the Materials Project or the Crystallography Open Database and relaxing it with the learned potential PET-OMat"}, "values": {"host_band_gap_eV": 2.18, "stable_charges": [1, 0], "transition_levels": [{"charges": "+1/0", "above_valence_band_eV": 2.16, "below_conduction_band_eV": 0.02, "kind": "shallow donor"}]}, "ground_state": {"method": "r²SCAN", "program": "our DFT code", "energy_above_hull_meV_per_atom": 55, "magnetic_order": "none"}, "notes_on_the_results": {"notes": ["VASP then ran HSE06 on two of the defect's structures and on the perfect cell, with the atoms held. Those are the states that were stable in r²SCAN or might become so, and the hybrid hasn't tested any other charge. The valence-band top is the perfect cell's highest level, moved by r²SCAN's step from its k-point to the true top, and the gap of 2.2 eV is HSE06's by our DFT code.", "As the Fermi level rises through the gap, the defect's charge goes from +1 to 0. (+1/0) is shallow: no deeper state of its electron was found, and a hydrogen-like model with a calculated band mass of 0.15 free-electron masses binds it by roughly 0.018 eV. No negative state was found to be stable in the gap.", "Counting from the valence-band top, the study from r²SCAN's energies, in the same gap, has (+1/0) shallow, about 0.018 eV from the conduction-band bottom by a hydrogen-like model.", "At a charge of +1, it has 4 N at 2.04 to 2.07 Å, where In had 4 N at 2.09 to 2.13 Å.", "In HSE06 some of the charge is in a band at a charge of 0, so that state is left out.", "These further numbers aren't settled. A state at a charge of 0 isn't counted, since some of the charge is in a band. If it is counted, then by HSE06's own states, at +1 and 0, (+1/0) lies 0.72 eV inside the conduction band. The energy of so spread an electron depends on the cell. At its one k-point, the perfect crystal's lowest empty level lies 1.12 eV above the conduction-band bottom, and the electron gains up to 0.15 eV by exchange with itself."]}, "run_times": {"this_property": ["Our DFT code, r²SCAN single point (8 atoms, 96 k-points): 4 s on 4 vCPUs (AMD EPYC).", "Our DFT code, HSE06 single point with band energies (8 atoms, 225 k-points, bands at 1 k-point): 77 s on 16 vCPUs (AMD EPYC).", "Our DFT code, r²SCAN single point with band energies (8 atoms, 225 k-points, bands at 4 k-points): 9 s on 4 vCPUs (AMD EPYC).", "Our DFT code, r²SCAN DFPT Γ-point phonons, permittivity and Born charges with their ground state (8 atoms, 240 k-points, 1,080-point k-mesh for the density and further k-points of its own for the field's response): 61 s on 16 vCPUs (AMD EPYC).", "pydefect, finite-size charge corrections, 8 runs: 2 to 3 s each on 4 vCPUs, summing to 17 s.", "Its runs, timed or not, include those on the perfect crystal, and the semilocal search for the defect's structures."]}}